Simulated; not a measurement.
{"step": "SiH3N(CH3)2* → SiH2N(CH3)2* + H*", "covered_by": "(Cp)*, 3 in the cell, or 1.9 a nm²", "abbreviations": {"Cp": "cyclopentadienyl, C5H5"}, "face": "CoSi(100)", "about": "Part of a network of reactions for the thermal atomic layer deposition of CoSi on itself. The slab was cut from the crystal at rev-vdW-DF2's lattice (a = 4.419 Å), and is 7.5 Å thick, with its lowest 50% of atoms held and Co and Si outermost. In rev-vdW-DF2 it had the lowest surface energy, by only 1 to 3%, of 29 endings of 6 low-index faces that aren't polar, each in its smallest cell, at chemical potentials midway between those of the film's equilibria with its two neighbouring solids. In rev-vdW-DF2's tests of this slab with Cl, CO and an adatom, a finer k-mesh than the energies' moved an energy of adsorption by up to 0.008 eV (0.5%), a wider cell (where the site was the same) by 0.005 eV (0.3%), and more held layers by 0.01 eV (0.7%), where the percentages are of those energies' mean size. The clean slab has no moment in rev-vdW-DF2, but r²SCAN+rVV10 has a magnetic state that is 20 meV an atom lower, which isn't used.", "method": "Plane-wave PAW DFT in our DFT code. rev-vdW-DF2 made the structures and vibrations, from starts that learned potentials proposed, and r²SCAN+rVV10, optB88-vdW and RPBE are single points on those structures. optB88-vdW is close kin to rev-vdW-DF2, so their agreement shows little. RPBE has no dispersion, so it binds large fragments too weakly, to the slab and to each other. A star marks what is adsorbed. Energies are electronic, with no zero-point energy unless they say so. PET-MAD ran with D3 dispersion. The slab is Co64Si64, with its lowest 64 atoms held, in a cell of 1.56 nm² by 25 Å, with a dipole correction. Its k-mesh is 2×2 shifted for structures and 2×2 shifted for energies, which are extrapolated from a Gaussian smearing of 0.2 eV. Each energy had a search for lower electronic states. rev-vdW-DF2's also tested for a magnet, and the other methods have spin only where it found one. In a bond or a structure the slab's atoms are marked (s) and the layer's (l), and z is from the slab's highest atom under the layer alone. Atoms count as bonded within 1.22 times the sum of their covalent radii plus 0.1 Å, and hollows of different stacking aren't told apart. Wavenumbers are with the slab held still, so by the reduced mass the stretch of a bond to one of its atoms is too low, by up to about half where that atom is much the lighter. The layer is held still too, so the stretch of a heavy atom's bond to one of its light atoms can be several times too low. The layer's copies are spectators, and whatever the equation names is added to them. Every structure has that same count, which stay whole on the slab but are arranged anew, and its energy is taken against the layer alone, as its own search arranged it, which needn't be the lowest way. What is added can squeeze the spectators into the rest of a small cell, which can cost more than on a wide face at this coverage. Only a metal atom that is added, bare or in a complex, may bond to spectators, and not if one of its ligands is their like. Any other bond to one counts as another species, and so as another step. Whether such a layer would form, or last at a process's temperature, isn't tested here. Each reactant and product is at its lowest found, in a cell of its own with the whole layer. But SiH3N(CH3)2* was sought by landing the free molecule, so a lower form may lie behind a barrier. A path may pass through such a form, and the values still count from the given one.", "the_layer_alone_in_rev-vdW-DF2": {"copies_by_their_bonds": {"C to 1 Co (×2); C to 1 Si": 3}}, "search": "The learned potential PET-MAD began 18 scans and 40 guesses with the bonds half made, tried tops in 64 further arrangements of the spectators, and refined the lowest. DFT tried 3 of its lowest paths, and a lower one may exist. Moves between sites, of the spectators too, are taken to be faster than the step.", "known_errors": ["Against 15 barriers of small molecules on Ru, Rh, Ir and NiAl, derived from measurements (three are those of functionals that match molecular beams, one of them RPBE), the mean absolute error was 0.41 eV (46% of the mean size) in rev-vdW-DF2, 0.50 (55%) in r²SCAN+rVV10, 0.35 (39%) in optB88-vdW and 0.16 (18%) in RPBE. On average rev-vdW-DF2 put the 7 from the gas 0.56 eV (77%) too low, the 5 splittings on the surface 0.29 eV (31%) too low and the 3 recombinations 0.28 eV (22%) too high. In rev-vdW-DF2, 29 differences between them of over 0.2 eV (0.87 on average) were 58% off, and 86% had the right sign. So rev-vdW-DF2 missed our pass mark (0.2 eV and 25%, with differences under 50% off and 85% right in sign). RPBE met it. Trends between faces are barely tested. No measured case had a halogen, a precursor or a large ligand, or was on Mo or a silicide.", "That check is of clean faces. Among spectators only two values were checked, water's binding among O on Ru and CO's barrier to burning among O on Rh (with 0.44 of a layer, against the measured 0.5), and the mean absolute error was 0.18 eV (20% of the mean size) in rev-vdW-DF2, 0.33 (37%) in r²SCAN+rVV10, 0.18 (21%) in optB88-vdW and 0.27 (30%) in RPBE. These are too few for a pass.", "A lower arrangement may exist. A fragment that is no step's reactant has seldom had such a start.", "Of 161 random states and tops on covered faces, a search twice as long from another seed found one lower by over 0.1 eV for 29 (18%), by 1.12 eV at most, and only a higher one for 25. It found one for 1 of the 2 that had none.", "In 14 random cases with no spin in the narrower cells, VASP's r²SCAN+rVV10 gave the saddles' heights over their two ends within 0.008 eV of this program's on average (1.0% of their mean size), and 0.04 eV at worst."], "outcome": "The top is a saddle that was converged on DFT's forces, with a negative curvature along its mode. DFT relaxations from its two sides gave the structures before and after it. Those could stop at 0.05 eV/Å, so either may be a shelf and no true minimum.", "top_above_the_reactants_eV": {"covered": {"rev-vdW-DF2": 0.04, "r²SCAN+rVV10": 0.05, "optB88-vdW": 0.06, "RPBE": 0.05, "range": "0.02 eV, of values near zero (0.02 eV without RPBE)"}, "clean": {"rev-vdW-DF2": 0.07, "r²SCAN+rVV10": 0.09, "optB88-vdW": 0.09, "RPBE": 0.08}}, "top_above_the_free_molecule_eV": {"covered": {"rev-vdW-DF2": -1.84, "r²SCAN+rVV10": -2.1, "optB88-vdW": -1.77, "RPBE": -0.37, "range": "1.73 eV, 114% of their mean size (0.33 eV without RPBE)", "signs": "agree"}, "clean": {"rev-vdW-DF2": -1.98, "r²SCAN+rVV10": -2.25, "optB88-vdW": -1.88, "RPBE": -0.73}}, "rise_of_the_top_from_the_clean_face_eV": {"rev-vdW-DF2": 0.14, "r²SCAN+rVV10": 0.15, "optB88-vdW": 0.1, "RPBE": 0.35, "range": "0.25 eV, 135% of their mean size (0.05 eV without RPBE)", "signs": "agree"}, "entrance": "PET-MAD pressed the molecule through the layer onto the slab and lifted it off in several ways, and DFT relaxed only the highest point of the lowest one or two, with the height of its centre held and springs that keep its bonds from stretching far, which can raise it. A point whose layer then moved by over 0.8 Å is passed over, so the easiest way in may be lower. It lay 1.9 Å from the slab, and at -0.55 eV against the free molecule in rev-vdW-DF2. So no clear barrier over the gas was seen, but the potential may hide one further in.", "rates": {"about": "By transition-state theory, at kT/h over the highest in free energy of the top and the two sides, with no tunnelling, diffusion or count of equivalent paths. Where two fragments meet, a constant is per site, and is to be multiplied by both coverages. The adsorbate's atoms vibrate harmonically on a rigid slab, with imaginary modes and those under 50 cm⁻¹ raised to that, which understates the entropy of what is loosely bound. They leave out the layer's own vibrations and the entropy of its arrangements. The products apart have no energy here, so no rise to them is counted.", "°C": [200, 300, 400], "forward": {"rev-vdW-DF2_zero_point_change_to_the_top_eV": -0.05, "rev-vdW-DF2_prefactor_over_the_top_at_300_°C_per_s": "9.1e+12", "log10_rate_constant_per_s": {"rev-vdW-DF2": [13.0, 13.1, 13.1], "r²SCAN+rVV10": [12.9, 13.0, 13.0], "optB88-vdW": [12.9, 12.9, 13.0], "RPBE": [13.0, 13.0, 13.1], "range": [0.1, 0.2, 0.1], "range_without_RPBE": [0.1, 0.2, 0.1]}}, "from_the_gas": {"about": "Of an ideal gas that is trapped at every collision, and then either leaves or takes this step, on 15 sites a nm². It assumes a free way to where the path begins, which may be a ready hole in the layer, so the real chance may be orders of magnitude lower.", "collisions_per_site_and_s_at_10_Pa": [9300.0, 8500.0, 7800.0], "log10_chance_per_collision_if_the_way_in_is_free": {"rev-vdW-DF2": [0.0, 0.0, 0.0], "r²SCAN+rVV10": [0.0, 0.0, 0.0], "optB88-vdW": [0.0, 0.0, 0.0], "RPBE": [-1.7, -2.2, -2.6], "range": [1.7, 2.2, 2.6], "range_without_RPBE": [0.0, 0.0, 0.0]}}}, "in_rev-vdW-DF2": {"apart": {"SiH3N(CH3)2*": "N to 1 Si; Si to 1 Co and 1 Si; H to 1 Co", "H*": "H to 1 Co"}, "along_the_path": {"before": {"eV_against_the_top_on_the_structures_mesh": -0.04, "parting_Si10–H11_Å": 1.82, "bonded": "N to 1 Si; Si to 1 Co and 1 Si; H to 1 Co"}, "top": {"eV_against_the_top_on_the_structures_mesh": 0.0, "parting_Si10–H11_Å": 2.17, "bonded": "N to 1 Si; Si to 1 Co and 1 Si; H to 1 Co"}, "after": {"eV_against_the_top_on_the_structures_mesh": -0.05, "parting_Si10–H11_Å": 2.58, "bonded": "N to 1 Si; Si to 1 Co and 1 Si; H to 2 Co"}}, "at_the_top": {"bonds_to_the_slab_Å": {"N5–Si(s)": [2.0], "Si10–Co(s)": [2.19], "Si10–Si(s)": [2.8], "H11–Co(s)": [1.52]}, "own_bonds_Å": {"C1–N5": 1.48, "N5–C6": 1.48, "N5–Si10": 1.89, "Si10–H12": 1.51, "Si10–H13": 1.51}, "bader_charge_e": -0.2, "bader_charges_e": {"C1": 0.28, "N5": -1.48, "C6": 0.29, "Si10": 2.08}, "work_function_eV": {"the_layer_alone": 4.33, "with_it": 4.03}, "wavenumbers_cm-1": "411i 50 88 121 188 206 235 254 301 313 339 365 447 497 555 704 812 900 934 1021 1071 1120 1143 1216 1375 1405 1413 1420 1434 1441 1833 2068 2071 2872 2925 2961 3000 3024 3026", "to_the_nearest_spectators_Å": ["H2–H(l) 2.14", "H8–H(l) 2.15", "H3–H(l) 3.34"], "structure_Å": "C1 0.00 0.00 2.57; H2 0.81 0.62 2.16; H3 -0.97 0.45 2.30; H4 0.09 -0.04 3.67; N5 0.09 -1.36 2.00; C6 -0.93 -2.23 2.61; H7 -0.73 -2.36 3.69; H8 -1.92 -1.78 2.47; H9 -0.92 -3.22 2.12; Si10 1.84 -2.08 2.02; H11 3.58 -2.31 0.76; H12 2.57 -1.04 2.83; H13 1.67 -3.24 2.96; Si(s) 0.07 -1.28 0.00; Co(s) 2.33 -2.35 -0.09; H(l) 1.15 2.73 2.09; H(l) -3.32 -3.42 2.43; H(l) -3.03 3.09 2.38"}}, "notes": ["Some of the clean face's values are from a cell of another width."], "doubts": ["Some of these results are doubtful; see the notes after them."], "notes_on_the_results": {"doubts": ["On PET-MAD 12 of 56 starts of SiH3N(CH3)2* broke up, so it may split where it reaches the slab, as most of those starts put it in a ready hole in the layer. Its state is only the lowest that stayed whole.", "In rev-vdW-DF2 2 of 5 starts of SiH3N(CH3)2* on the clean face didn't stay as they were. The lowest of those became SiH2N(CH3)2* + H*, 0.10 eV below the given state, which may be short-lived.", "On PET-MAD 37 of 112 starts of SiH3N(CH3)2* on the clean face broke up, so it may split as it lands. Its state is only the lowest that stayed whole."]}, "run_times": ["a search for a fragment's layers with the learned potential PET-MAD (228 atoms): 5,561 s on 16 vCPUs (AMD EPYC).", "anneals by molecular dynamics, and relaxations with a learned potential, and not DFT (158 atoms): 165 s on one shared H100.", "relaxations with a learned potential, and not DFT (158 atoms): 2 s on one shared H100.", "rev-vdW-DF2 relaxation of a slab in our DFT code, 4 runs (158 atoms): 248 to 273 s each on 16 vCPUs (AMD EPYC).", "rev-vdW-DF2 single point on a slab in our DFT code, with a search for lower electronic states, 3 runs (158 to 171 atoms): 77 to 3,993 s each on 16 vCPUs (AMD EPYC, Intel Xeon).", "a search for a fragment's poses with the learned potential PET-MAD (141 atoms): 1,476 s on 16 vCPUs (AMD EPYC).", "a search for a step's saddles with the learned potential PET-MAD, 2 runs (141 to 171 atoms): 1,372 to 2,183 s each on 16 vCPUs (AMD EPYC, Intel Xeon).", "a search for a fragment's poses among spectators with the learned potential PET-MAD (171 atoms): 2,974 s on 16 vCPUs (Intel Xeon).", "rev-vdW-DF2 search for a saddle and its ends in our DFT code, with the learned potential PET-MAD choosing the steps (171 atoms): 1,011 s on 16 vCPUs (AMD EPYC).", "r²SCAN+rVV10 single point on a slab in our DFT code, with a search for lower electronic states, 2 runs (158 to 171 atoms): 296 to 785 s each on 16 vCPUs (AMD EPYC, Intel Xeon).", "optB88-vdW single point on a slab in our DFT code, with a search for lower electronic states, 2 runs (158 to 171 atoms): 60 to 69 s each on 16 vCPUs (AMD EPYC).", "RPBE single point on a slab in our DFT code, with a search for lower electronic states, 2 runs (158 to 171 atoms): 49 to 52 s each on 16 vCPUs (AMD EPYC).", "rev-vdW-DF2 force constants of an adsorbate by finite differences in our DFT code, 3 runs (171 atoms): 916 to 2,753 s each on 16 vCPUs (AMD EPYC, Intel Xeon)."]}